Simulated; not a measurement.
{"formula": "Pb2ZrTiO6", "space_group": "P4mm", "property": "relaxed structure and formation energy", "method": {"name": "r²SCAN", "program": "dft", "known_error": "On oxides and halides in our tests, it missed measured formation enthalpies by 0.07 eV per atom and volumes by 1% on average. Its competing phases and elements may have used any of our builds. Put on one zero, their energies agreed within 0.13 meV per atom in nine of ten, but about one magnetic run in fifty ended in another state."}, "notes": ["A learned potential took the relaxation's first steps, and DFT finished it. No distortion of lower symmetry was looked for, except any that an order of spins or orbitals brings, so the crystal may be unstable against one.", "The values with spin–orbit coupling rest on a further run, with no atom moved. All the others leave it out. In our tests on four compounds of Pb, formation energies lay 0.12 eV per atom below measured enthalpies on average without the coupling, and 0.03 below with it.", "The hull is built from a list of measured and predicted phases of these elements, in the same method. Most of those were relaxed by a learned potential and then loosely by DFT, which in a few left the potential's cell as it was.", "In our tests the cohesive energies of 22 transition metals missed by 0.4 eV per atom on average, and a compound carries its elements' errors in proportion.", "Without spin–orbit coupling, which lowers free atoms of Tl, Pb, Bi and Po, the cohesive energy is too high.", "A label such as Pb1 counts that element's sites, in the structure's order.", "The formation energy is relative to fcc Pb, ω-Zr (lower in r²SCAN than its usual form), ω-Ti (lower in r²SCAN than its usual form) and O₂ molecules.", "The gap in r²SCAN is typically 20 to 30% too narrow, by our tests."], "structure": {"cell": {"a": 3.999, "c": 8.565}, "sites": [["Pb", "1a", 0, 0, 0], ["Pb", "1a", 0, 0, 0.4698], ["Zr", "1b", 0.5, 0.5, 0.711], ["Ti", "1b", 0.5, 0.5, 0.2056], ["O", "1b", 0.5, 0.5, 0.4109], ["O", "1b", 0.5, 0.5, 0.9393], ["O", "2c", 0.5, 0, 0.1733], ["O", "2c", 0.5, 0, 0.6519]], "relaxed_in": "r²SCAN", "before_relaxation": {"source": "a calculated one from the Materials Project", "space_group": "P4mm", "cell": {"a": 4.028, "c": 8.762}, "sites": [["Pb", "1a", 0, 0, 0], ["Pb", "1a", 0, 0, 0.4669], ["Zr", "1b", 0.5, 0.5, 0.7093], ["Ti", "1b", 0.5, 0.5, 0.2051], ["O", "1b", 0.5, 0.5, 0.4063], ["O", "1b", 0.5, 0.5, 0.9354], ["O", "2c", 0.5, 0, 0.1726], ["O", "2c", 0.5, 0, 0.6475]]}}, "values": {"formation_energy_eV_per_atom": -2.607, "energy_above_hull_meV_per_atom": 37, "cohesive_energy_eV_per_atom": 5.91, "band_gap_eV": 2.09, "gap_is_direct": false, "least_direct_gap_eV": 2.54, "density_g_per_cm3": 7.88, "volume_Å3_per_atom": 13.69, "magnetic_order": "none", "formation_energy_with_spin_orbit_eV_per_atom": -2.543, "band_gap_with_spin_orbit_eV": 2.07, "least_direct_gap_with_spin_orbit_eV": 2.52, "dimensions_of_bonding": 3, "is_polar": true, "nearest_neighbours_Å": {"Ti–O": 1.76, "Zr–O": 1.96, "Pb–O": 2.49}, "neighbours": {"Pb1 and Pb2": "8 O (4 at 2.49 to 2.54 and 4 at 2.87 Å) [more O from 3.23 Å]", "Zr": "6 O (1 at 1.96, 4 at 2.06 and 1 at 2.57 Å) [ZrO₆ octahedron, uneven bonds, angles 76 to 104°]", "Ti": "6 O (1 at 1.76, 4 at 2.02 and 1 at 2.28 Å) [TiO₆ octahedron, uneven bonds, angles 82 to 98°]", "O1": "1 Ti at 1.76 Å, 1 Zr at 2.57 Å and 4 Pb at 2.87 Å", "O2": "1 Zr at 1.96 Å, 1 Ti at 2.28 Å (Zr–O–Ti 180°) and 4 Pb at 2.87 Å", "O3": "2 Ti at 2.02 Å (164° apart) and 2 Pb at 2.49 Å", "O4": "2 Zr at 2.06 Å (152° apart) and 2 Pb at 2.54 Å"}, "shortest_distances_of_other_pairs_Å": {"Pb–Ti": 3.33, "Pb–Zr": 3.5, "Pb–Pb": 4.0, "Zr–Zr": 4.0, "Ti–Ti": 4.0}, "lowest_mixture_of_other_formulas": [{"formula": "PbTiO3", "space_group": "P4mm", "share_of_atoms": 0.5, "formation_energy_eV_per_atom": -2.544, "structure_is_from": "the Materials Project"}, {"formula": "ZrO2", "space_group": "P2_1/c", "share_of_atoms": 0.3, "formation_energy_eV_per_atom": -3.742, "structure_is_from": "the Materials Project"}, {"formula": "PbO", "space_group": "P4/nmm", "share_of_atoms": 0.2, "formation_energy_eV_per_atom": -1.248, "structure_is_from": "the Materials Project"}], "energy_above_that_mixture_meV_per_atom": 37}, "notes_on_the_results": {"notes": ["Through its 8 O, Pb1 shares faces with 4 Pb and 4 Ti, and corners with 4 Pb and 4 Zr. Through its 8 O, Pb2 shares faces with 4 Pb and 4 Zr, and corners with 4 Pb and 4 Ti. Through its 6 O, Zr shares faces with 4 Pb, and corners with 4 Pb, 4 Zr (Zr–O–Zr 152°) and 2 Ti. Through its 6 O, Ti shares faces with 4 Pb, and corners with 4 Pb, 2 Zr and 4 Ti (Ti–O–Ti 164°).", "Another structure of this formula, one from the Materials Project in space group P4mm too but with its atoms arranged differently, lies 16 meV per atom below the crystal. That structure has a formation energy of −2.623 eV per atom and 13.8 Å³ per atom, and is listed with 10 atoms in its primitive cell. On its own mesh of k-points, that structure's gap is 2.8 eV in r²SCAN.", "No moments survive from a start with parallel spins.", "The band gap is indirect, from X to Γ. The least direct gap lies at Γ."]}, "run_times": {"relaxation_and_ground_state": ["The learned potential PET-MAD, first guess at the structure, which DFT may not use (10 atoms): 13 s on 4 vCPUs (Intel Xeon).", "r²SCAN single point, 3 runs (10 atoms): from 6 s (75 k-points) to 12 s (294 k-points) on 4 vCPUs (AMD EPYC), summing to 30 s.", "r²SCAN relaxation (10 atoms, 64 k-points, 7 steps): 11 s on 4 vCPUs (AMD EPYC).", "r²SCAN single point with band energies, 2 runs (10 atoms, 64 k-points): 6 s (bands at 8 k-points) and 11 s (bands at 64 k-points) on 4 vCPUs (AMD EPYC).", "r²SCAN+SOC single point with band energies (10 atoms, 75 k-points, bands at 12 k-points): 21 s on 4 vCPUs (AMD EPYC).", "Together these used 6.1 vCPU-minutes."]}}